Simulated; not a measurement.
{"formula": "V2WPt8", "space_group": "C2/m", "property": "electric field gradients and quadrupole couplings", "method": {"name": "r²SCAN", "program": "dft", "known_error": "These runs use the DFT code's usual PAW data, as the ground state did."}, "notes": ["The gradients are for atoms at rest. Vzz is the tensor's principal value of largest size. A coupling is the size of eQVzz/h, for the isotope's tabulated quadrupole moment Q (Stone, IAEA, INDC(NDS)-0833, 2021). A site's number counts its element's sites in the structure's order.", "Spin–orbit coupling is left out, which can move the gradients at and beside W and Pt. In our tests it moved some heavy elements' by next to nothing, and Bi's in Bi₂Se₃ by over half.", "The gradients are those of the magnetic state, whose order, uneven filling of the orbitals or slight distortion can give a site a gradient or an asymmetry that the structure's symmetry forbids. Where it makes a site's atoms differ, the largest is given. An NQR line leaves out the hyperfine field of that order, which would split it.", "The remaining notes are on the crystal's structure and ground state.", "r²SCAN can give a metal moments that are too large, or that the real one lacks, and can choose the wrong order."], "caution": "Some of these results are doubtful; see the notes after them.", "structure": {"cell": {"a": 14.082, "b": 3.906, "c": 6.227, "beta": 106.5}, "sites": [["V", "4i", 0.2796, 0, 0.3608], ["W", "2a", 0, 0, 0], ["Pt", "4i", 0.1009, 0, 0.4484], ["Pt", "4i", 0.1813, 0, 0.9143], ["Pt", "4i", 0.3614, 0, 0.8114], ["Pt", "4i", 0.4549, 0, 0.2679]], "relaxed_in": "r²SCAN", "starting_structure": "a calculated one from the Alexandria database"}, "values": {"sites": {"V": {"Vzz_1e21_V_per_m2": 1.8, "asymmetry": 0.92, "isotope": "51V", "quadrupole_coupling_size_MHz": 2.27, "highest_NQR_line_MHz": 0.442}, "W": {"Vzz_1e21_V_per_m2": -2.54, "asymmetry": 0.02}, "Pt1": {"Vzz_1e21_V_per_m2": 8.18, "asymmetry": 0.04, "Vzz_axis": "at 52° to its shortest bond (to V)"}, "Pt2": {"Vzz_1e21_V_per_m2": -1.97, "asymmetry": 0.28, "Vzz_axis": "at 52° to its shortest bond (to V)"}, "Pt3": {"Vzz_1e21_V_per_m2": -10.6, "asymmetry": 0.7, "Vzz_axis": "at 47° to its shortest bond (to Pt)"}, "Pt4": {"Vzz_1e21_V_per_m2": -3.1, "asymmetry": 0.47, "Vzz_axis": "at 42° to its shortest bond (to V)"}}}, "ground_state": {"method": "r²SCAN", "program": "dft", "energy_above_hull_meV_per_atom": 42, "magnetic_order": "antiferromagnetic"}, "notes_on_the_results": {"notes": ["By Löwdin's projections in the DFT code, Pt1's d orbitals hold 8.92 electrons, and dxy + dx²−y² − (dxz + dyz)/2 − dz² is 0.00, with z along the axis of Vzz; Pt3's d orbitals hold 8.93 electrons, and dxy + dx²−y² − (dxz + dyz)/2 − dz² is −0.05, with z along the axis of Vzz; Pt4's d orbitals hold 8.93 electrons, and dxy + dx²−y² − (dxz + dyz)/2 − dz² is −0.05, with z along the axis of Vzz. These counts move charge from anions to cations, so they compare only between sites with like neighbours, and to about 0.03 electron. A positive imbalance makes Vzz more positive, but uneven p orbitals, which aren't counted, often outweigh it.", "The gradient at Pt1, Pt2, Pt3 and Pt4 is what is left of large parts that cancel.", "At V and W, a coarser mesh of k-points may change the gradient by up to a quarter, or by 0.04 × 10²¹ V/m² where it is small.", "We haven't compared a gradient at W, Pt1, Pt2, Pt3 and Pt4 with measurement, so the known error doesn't cover it.", "Where the asymmetry is near 1, Vzz's sign and axis say little."]}, "run_times": {"this_property": ["r²SCAN single point with electric field gradients (22 atoms, 576 k-points, spin-polarised): 3.0 min on 16 vCPUs (Intel Xeon).", "r²SCAN single point with electric field gradients on a coarser k-mesh as a check (22 atoms, 280 k-points, spin-polarised): 9.6 min on 16 vCPUs (Intel Xeon).", "r²SCAN single point (22 atoms, 294 k-points, spin-polarised): 92 s on 16 vCPUs (AMD EPYC).", "Together these used 3.8 vCPU-hours."]}}